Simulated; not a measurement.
{"formula": "TiIrPtGa", "space_group": "I-4m2", "property": "optical response and colour of a metal", "method": {"name": "r²SCAN", "program": "dft", "known_error": "In our tests on 21 metals, its reflectance near 633 nm missed the measured one by 4 percentage points in the median, but by 19 to 28 in copper, TiN and AuAl₂, and in an earlier test by 38 in VN."}, "notes": ["The spectrum is that of independent particles, without local fields or spin–orbit coupling. The free electrons' damping isn't calculated, but taken as 0.1 eV. The transitions between bands are smeared by 0.1 eV, and their lifetimes, which would smooth peaks and dips, are left out.", "A reflectance is a flat surface's at normal incidence, and the colour is that of its mirror reflection in daylight. They and ε are means over polarisations. The film is free-standing and has that mean ε, and the sunlight is AM1.5G. The sphere is far smaller than the wavelength, and a value for a range is a mean over photon energy. The dip is the lowest clear local minimum from 390 to 750 nm, and its place is only rough.", "The lowest plasmon is taken as the first energy at which ε₁ rises through zero with an ε₂ under 2, or under 5 if that zero is sharp. The strongest peak of energy loss can lie far higher. Over 8 eV ε₁ often grazes zero, so the plasmon can be many eV wide, and another zero could have counted. Its energy hasn't been tested against measurement."], "values": {"unscreened_plasma_energy_of_free_electrons_eV": 2.28, "least_unscreened_plasma_energy_over_polarisations_eV": 1.58, "polarisation_of_plasmon_and_onset": "along c", "lowest_plasmon_eV": 14.06, "interband_onset_eV": null, "reflectance_percent": {"450 nm": 56, "550 nm": 53, "633 nm": 51, "650 nm": 50}, "permittivity_at_633_nm": {"ε1": 17, "ε2": 21}, "dip_in_reflectance": {"wavelength_nm": 700, "reflectance_percent": 49}, "interband_ε2": {"0.5 eV": 44, "0.75 eV": 32, "1 eV": 30, "1.25 eV": 32, "1.5 eV": 25, "2 eV": 22, "3 eV": 25, "5 eV": 9.9}, "colour_CIELAB": {"L*": 78, "a*": 0, "b*": -2, "C*": 2}, "sunlight_absorbed_by_an_opaque_piece_percent": 45, "daylight_through_a_10_nm_film_percent": 17, "width_of_hyperbolic_range_eV": 0.0, "absorption_of_a_small_sphere_in_water_um2_per_um3": {"400 to 700 nm": 7.7, "700 to 1350 nm": 3.4}, "mean_interband_ε2_from_800_to_2500_nm": 32}, "structure": {"cell": {"a": 3.978, "c": 7.369}, "sites": [["Ti", "2a", 0, 0, 0], ["Ir", "2c", 0, 0.5, 0.25], ["Pt", "2d", 0, 0.5, 0.75], ["Ga", "2b", 0, 0, 0.5]], "relaxed_in": "r²SCAN", "starting_structure": "a calculated one from the Alexandria database"}, "ground_state": {"method": "r²SCAN", "program": "dft", "energy_above_hull_meV_per_atom": 0, "magnetic_order": "none"}, "notes_on_the_results": {"notes": ["The free electrons' plasma energy is 2.28 eV (1.6 across c and 3.3 along c). The plasmon is given for light polarised along c, where the crystal conducts best. That polarisation's ε₁ first rises through zero at 0.28 eV, but with an ε₂ of 78 that is too damped to count as a plasmon. The lowest zero that is sharp, or has little loss, is the plasmon at 14.06 eV.", "Up to 8 eV, the mean ε₂ of the transitions between bands has local peaks of 44 at 0.6 eV and 30 at 2.7 eV. For light polarised along c, the ε₂ of the transitions between bands is already over 1 at 0.3 eV, the lowest energy that is looked at, so no onset is given. A clear window, in which it stays under 1 just above the plasmon, is looked for only where the plasmon lies under 5 eV.", "The absorption of a small sphere of it in water has no strong, clear peak between 0.5 and 5 eV, but rises to 53 μm² per μm³ by 5 eV. The sphere's plasmon needs ε₁ near −3.5 and a small ε₂.", "From 1.37 eV to 1.66 eV, ε₁ is negative for one polarisation and positive for another, and that is the widest of several such stretches. But to count as hyperbolic it has to be larger in size than ε₂ in both, and no such range is 0.05 eV wide. Within that stretch it comes nearest at 1.56 eV, where ε is 19 + 22i across c and −4.3 + 27i along c."]}, "run_times": {"this_property": ["r²SCAN single point with independent-particle optics (4 atoms, 972 k-points, 486-point k-mesh for the optics, 65 bands, k·p interpolation between the k-points): 47 s on 4 vCPUs (AMD EPYC)."]}}